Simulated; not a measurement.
{"formula": "C10H13ClN2O4S", "space_group": "C2/m", "property": "refractive index and optical absorption", "method": {"name": "r²SCAN+rVV10 by independent particles, moved to HSE06's gap, without excitons, local fields, phonons or spin–orbit coupling", "program": "dft", "known_error": "In our tests on three crystals of molecules or rare-gas atoms the refractive index was 6 to 9% too high, partly because their relaxed cells are denser than the measured ones."}, "notes": ["Local fields, which are strong in a molecule or a molecular ion, would lower the index most along its bonds, and can halve the birefringence, though they hardly changed a carbonate's.", "The onsets rest on HSE06's gap, which is too narrow in such crystals, and leave out excitons, which lower a real edge and so take back much of that error, or reverse it. In our two tests, that gap lay 0.3 and 0.4 eV above the measured edge of absorption.", "The remaining notes are on the crystal's structure and ground state.", "In a crystal of molecules, the gap in r²SCAN+rVV10 was typically 35 to 45% narrower than by G₀W₀ in our tests."], "caution": "The crystal's structure or ground state is in some doubt; see the notes after the results.", "values": {"refractive_index_at_long_wavelengths": 1.71, "electronic_permittivity": 2.92, "refractive_index_at_589_nm": 1.75, "refractive_index_at_589_nm_by_polarisation": {"along b": 1.54, "at 8° from a": 1.78, "nearly perpendicular to the ab plane": 1.9}, "birefringence_at_long_wavelengths": 0.309, "birefringence_at_589_nm": 0.354, "abbe_number": 24, "onset_of_direct_absorption_at_1_per_μm_eV": 4.1, "onset_above_band_gap_eV": 0.0, "onset_of_direct_absorption_at_10_per_μm_eV": 4.77, "direct_absorption_at_589_nm_per_μm": 0, "efficiency_of_an_ideal_solar_cell_0.5_μm_thick_by_direct_absorption_percent": 0.0}, "structure": {"cell": {"a": 16.165, "b": 6.643, "c": 12.29, "beta": 109.02}, "sites": [["C", "4i", 0.1256, 0, 0.4266], ["C", "4i", 0.1629, 0, 0.3402], ["C", "4i", 0.1808, 0, 0.5402], ["C", "4i", 0.2535, 0, 0.3656], ["C", "4i", 0.2718, 0, 0.5685], ["C", "4i", 0.3076, 0, 0.479], ["C", "4i", 0.2967, 0, 0.7719], ["C", "4i", 0.3387, 0, 0.9792], ["C", "8j", 0.1237, 0.309, 0.9574], ["H", "4i", 0.0553, 0, 0.4068], ["H", "4i", 0.2819, 0, 0.297], ["H", "4i", 0.2676, 0, 0.9546], ["H", "4i", 0.378, 0, 0.4991], ["H", "4i", 0.3938, 0, 0.6971], ["H", "8j", 0.026, 0.3833, 0.6861], ["H", "8j", 0.0525, 0.307, 0.9345], ["H", "8j", 0.1398, 0.2989, 0.878], ["H", "8j", 0.1508, 0.1775, 1.0102], ["O", "4i", 0.3604, 0, 0.8714], ["O", "4i", 0.4976, 0, 0.7056], ["O", "8j", 0.0842, 0.183, 0.6419], ["N", "4i", 0.2146, 0, 0.7667], ["N", "4i", 0.3264, 0, 0.6817], ["S", "4i", 0.1345, 0, 0.65], ["Cl", "4i", 0.0951, 0, 0.198]], "relaxed_in": "r²SCAN+rVV10", "starting_structure": "a measured one from the Crystallography Open Database"}, "ground_state": {"method": "r²SCAN+rVV10", "program": "dft", "energy_above_hull_meV_per_atom": 241, "magnetic_order": "none"}, "notes_on_the_results": {"notes": ["Every transition is moved up by 0.80 eV, which makes the least direct gap 4.10 eV, as in HSE06. That is also its band gap.", "The transition across r²SCAN+rVV10's least direct gap, at Γ, is weak: its Kane energy 2|p|²/m is 0.47 eV, as a mean over polarisations. The first transition at that point whose mean Kane energy is 1 eV or more lies 0.67 eV higher.", "Some polarisation reaches 1 per μm at 4.10 eV, and at 4.93 eV all of them do, a spread of 0.83 eV. The first polarisation lies at 8° from a and the last along b, 90° apart.", "Up to 11 eV, the mean ε₂, smoothed by 0.1 eV, has 5 peaks, of which the lowest in energy and the most prominent are 0.58 at 4.3 eV, 3.0 at 5.0 eV, 2.7 at 5.7 eV and 1.5 at 7.4 eV.", "The remaining notes are on the crystal's structure and ground state.", "The crystal's relaxation moved far from the starting structure.", "Its volume ends 6% smaller than in the measured structure from which it began. The calculation leaves out thermal and zero-point expansion."]}, "run_times": {"this_property": ["HSE06 single point with band energies (62 atoms, 15 k-points, bands at 5 k-points): 40 s on 16 vCPUs (Intel Xeon).", "r²SCAN+rVV10 single point with independent-particle optics (62 atoms, 30 k-points, 251 bands, k·p interpolation between the k-points): 52 s on 16 vCPUs (Intel Xeon).", "r²SCAN+rVV10 single point with independent-particle optics (62 atoms, 30 k-points, 1 k-point for the optics, 87 empty bands): 42 s on 16 vCPUs (Intel Xeon).", "Together these used 36 vCPU-minutes."]}}